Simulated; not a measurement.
{"formula": "Ca3PdAu2Sn3", "space_group": "P-62m", "property": "Bader charges", "method": {"name": "r²SCAN, with Bader's analysis of the density", "program": "our DFT code", "known_error": "In our tests on over 100 crystals, our DFT code's and VASP's mean charges of an element differed by 0.01 e in the median, and by about 0.3 e at most, in perchlorates, where our DFT code's match a calculation with all the electrons."}, "notes": ["A Bader charge is not an oxidation state: in a salt it's usually smaller, and in an alloy it also counts how the atoms share the space.", "Our own script averages the atoms' charges, and gives any maximum of the density on a bond between two like atoms of a non-metal or metalloid to those atoms.", "Electrons between the atoms, as in an electride, count as an atom's unless the density has a maximum there.", "The values leave out spin–orbit coupling."], "values": {"mean_charges_e": {"Ca": 1.4, "Pd": -1.0, "Au": -1.39, "Sn": -0.14}, "mean_basin_volumes_Å3": {"Ca": 13.9, "Pd": 22.6, "Au": 31.8, "Sn": 26.9}}, "structure": {"cell": {"a": 7.598, "c": 4.171}, "sites": [["Ca", "3f", 0.4073, 0, 0], ["Pd", "1a", 0, 0, 0], ["Au", "2d", "1/3", "2/3", 0.5], ["Sn", "3g", 0.7525, 0, 0.5]], "relaxed_in": "r²SCAN", "starting_structure": "a calculated one, made by putting other elements into a structure from the Materials Project or the Crystallography Open Database and relaxing it with the learned potential PET-OMat"}, "ground_state": {"method": "r²SCAN", "program": "our DFT code", "energy_above_hull_meV_per_atom": 21, "magnetic_order": "none"}, "run_times": {"this_property": ["Our DFT code, r²SCAN single point with Bader charges (9 atoms, 588 k-points): 32 s on 4 vCPUs (AMD EPYC)."]}}